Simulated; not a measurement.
{"formula": "Ag2ZnIn2S5", "space_group": "Cm", "property": "point defect", "of": {"defect": "Zn on In's site", "site": ["In", "2a", 0.8092, 0, 0.8003]}, "method": {"name": "HSE06 supercell at one k-point, with the atoms held where r²SCAN left them after a search in PBEsol, and corrected for its size", "program": "VASP 6.6.1, with our DFT code for the band gap and the permittivities, and pydefect 0.10.1 for the correction", "known_error": "This sort of defect wasn't checked systematically, but donors' levels deeper than 0.1 eV were 0.3 eV from measured ones on average, and anion vacancies' 0.5 eV."}, "notes": ["Only the nearest neighbours are listed, so longer bonds may be left out.", "A shallow level's depth isn't the hybrid's own, since the model takes its mass and permittivity from the study in r²SCAN.", "The remaining notes are on the crystal's structure and ground state.", "r²SCAN puts Cu's and Ag's filled d levels too high, so such a compound's gap is typically 0.6 to 1.1 eV too narrow, and can close."], "caution": "Some of these results are doubtful; see the notes after them.", "structure": {"cell": {"a": 20.972, "b": 3.984, "c": 5.849, "beta": 106.12}, "sites": [["Ag", "2a", 0, 0, 0], ["Ag", "2a", 0.2118, 0, 0.206], ["Zn", "2a", 0.4117, 0, 0.4127], ["In", "2a", 0.6032, 0, 0.6118], ["In", "2a", 0.8092, 0, 0.8003], ["S", "2a", 0.1066, 0, 0.8678], ["S", "2a", 0.3167, 0, 0.067], ["S", "2a", 0.5033, 0, 0.2746], ["S", "2a", 0.7061, 0, 0.4747], ["S", "2a", 0.903, 0, 0.6209]], "relaxed_in": "r²SCAN", "starting_structure": "a calculated one, made by putting other elements into a structure from the Materials Project or the Crystallography Open Database and relaxing it with the learned potential PET-OMat"}, "values": {"host_band_gap_eV": 1.24, "stable_charges": [0, -1], "transition_levels": [{"charges": "0/-1", "above_valence_band_eV": 0.11, "below_conduction_band_eV": 1.13, "kind": "shallow acceptor"}]}, "ground_state": {"method": "r²SCAN", "program": "our DFT code", "energy_above_hull_meV_per_atom": 21, "magnetic_order": "none"}, "notes_on_the_results": {"notes": ["Charges from +1 to −1 were calculated, in a supercell of 50 atoms whose images lie 9.9 Å apart. There, at one mean-value k-point, away from Γ, VASP relaxed ten defect structures with PBEsol, and then, with r²SCAN, the best at each charge that the defect held. A relaxation stops, often at its first step in the second functional, once it is predicted to gain under 4 meV more in the first or 8 meV in the second, and that gain is counted. One that runs out of steps may have up to 50 meV left. The size correction (after Kumagai and Oba) uses a static permittivity of 9.2 to 10.2 by axis. Of two sites it is on the one that is lowest at a charge of −1, by 0.31 eV in PBEsol. Its other charges were started only there, and on another site its levels may differ.", "VASP then ran HSE06 on two of the defect's structures and on the perfect cell, with the atoms held. Those are the states that were stable in r²SCAN or might become so, and the hybrid hasn't tested any other charge. The valence-band top is the perfect cell's highest level, moved by r²SCAN's step from its k-point to the true top, and the gap of 1.2 eV is HSE06's by our DFT code.", "As the Fermi level rises through the gap, the defect's charge goes from 0 to −1. (0/−1) is shallow: no deeper state of its hole was found, and a hydrogen-like model with a calculated band mass of 0.79 free-electron masses binds it by roughly 0.11 eV. No positive state was found to be stable in the gap.", "Counting from the valence-band top, the study from r²SCAN's energies, in the same gap, has (0/−1) shallow, about 0.11 eV from the valence-band top by a hydrogen-like model.", "At a charge of −1, it has 4 S at 2.32 to 2.38 Å, where In had 4 S at 2.45 to 2.51 Å.", "In HSE06 some of the charge is in a band at a charge of 0, so that state is left out.", "These further numbers aren't settled. A state at a charge of 0 isn't counted, since some of the charge is in a band. If it is counted, then by HSE06's own states, at 0 and −1, (0/−1) lies 0.16 eV above the valence-band top. The energy of so spread a hole depends on the cell. At its one k-point, the perfect crystal's highest filled level lies 0.11 eV below the valence-band top, and the hole gains up to 0.11 eV by exchange with itself."]}, "run_times": {"this_property": ["Our DFT code, r²SCAN single point (10 atoms, 40 k-points): 11 s on 4 vCPUs (Intel Xeon Platinum 8259CL).", "Our DFT code, HSE06 single point (10 atoms, 100 k-points): 4.2 min on 16 vCPUs (AMD EPYC).", "Our DFT code, r²SCAN single point with band energies (10 atoms, 100 k-points, bands at 4 k-points): 17 s on 4 vCPUs (AMD EPYC).", "Our DFT code, r²SCAN DFPT Γ-point phonons, permittivity and Born charges with their ground state (10 atoms, 160 k-points, further k-points of its own for the field's response): 12 min on 4 vCPUs (Intel Xeon Platinum 8124M).", "pydefect, finite-size charge corrections, 10 runs: 2 to 3 s each on 4 vCPUs, summing to 22 s.", "Its runs, timed or not, include those on the perfect crystal, and the semilocal search for the defect's structures."]}}